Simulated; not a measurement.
{"formula": "CaAl2As2O7", "space_group": "R32", "property": "Seebeck coefficient against doping and temperature", "of": {"carriers": "electrons"}, "method": {"name": "Boltzmann equation at a constant relaxation time, on r²SCAN's bands with spin–orbit coupling", "program": "The DFT code and BoltzTraP2 26.3.1", "known_error": "In our only tests with gaps over 1 eV in r²SCAN, on three oxides and TiCoSb, whose gaps reach 2.2 eV, it fell short of all 14 measured coefficients, typically by a third."}, "notes": ["BoltzTraP2 interpolated the bands from 131 k-points that symmetry leaves distinct, and misses further points near the edges by about 1 meV.", "Each mass is that of one parabolic band with as many electrons and the same conductivity or Seebeck coefficient.", "While one sign of carrier conducts, the coefficient depends on how the relaxation time changes with energy, and not on its length. The second set of values has scattering in proportion to the density of states, which in doped crystals missed measurements by more, nearly always falling short, and sometimes had the wrong sign.", "The highest power factor is sought among the dopings of 10¹⁷ to 10²¹ per cm³ that give the coefficient the carriers' own sign, and leave the Fermi level within 0.5 eV of the gap.", "Doping only moves the Fermi level in the static crystal's bands, which is crude at 10²¹ per cm³. Phonon drag and polarons are left out, and whether the crystal can be so doped or so heated isn't calculated.", "The remaining notes are on the crystal's structure and ground state.", "The gap in r²SCAN is typically 20 to 30% too narrow, by our tests."], "caution": "Some of these results are doubtful; see the notes after them.", "values": {"net_doping_per_cm3": [1e+18, 1e+19, 1e+20, 1e+21], "seebeck_coefficient_microvolt_per_K": {"300 K": [-647, -449, -251, -68], "600 K": [-706, -507, -309, -114], "900 K": [-736, -537, -339, -140]}, "seebeck_coefficient_with_scattering_by_density_of_states_microvolt_per_K": {"300 K": [-638, -440, -243, -61], "600 K": [-696, -497, -299, -102], "900 K": [-722, -524, -325, -123]}, "seebeck_coefficient_by_axis_microvolt_per_K": {"a": {"300 K": [-647, -449, -251, -68], "600 K": [-705, -507, -309, -114], "900 K": [-735, -537, -338, -138]}, "c": {"300 K": [-651, -453, -256, -80], "600 K": [-727, -529, -332, -148], "900 K": [-783, -585, -388, -201]}}, "conductivity_over_relaxation_time_1e18_per_ohm_m_s": {"300 K": [0.021, 0.21, 2.1, 19], "600 K": [0.02, 0.2, 1.9, 18], "900 K": [0.018, 0.18, 1.8, 17]}, "conductivity_over_relaxation_time_by_axis_1e18_per_ohm_m_s": {"a": {"300 K": [0.031, 0.31, 3.0, 29], "600 K": [0.029, 0.29, 2.9, 27], "900 K": [0.027, 0.27, 2.7, 25]}, "c": {"300 K": [0.00084, 0.0084, 0.084, 0.86], "600 K": [0.00087, 0.0087, 0.088, 0.92], "900 K": [0.00095, 0.0095, 0.095, 1.0]}}, "fermi_level_above_the_conduction_band_bottom_eV": {"300 K": [-0.14, -0.08, -0.02, 0.1], "600 K": [-0.32, -0.2, -0.08, 0.09], "900 K": [-0.52, -0.34, -0.15, 0.07]}, "conductivity_mass_in_electron_masses": {"300 K": [1.4, 1.4, 1.4, 1.5], "600 K": [1.4, 1.4, 1.4, 1.5], "900 K": [1.6, 1.6, 1.6, 1.7]}, "seebeck_mass_in_electron_masses": {"300 K": [3.3, 3.3, 3.2, 2.3], "600 K": [2.6, 2.6, 2.5, 2.1], "900 K": [2.2, 2.2, 2.1, 1.8]}, "highest_power_factor_over_relaxation_time_1e10_W_per_m_K2_s": {"300 K": 15, "600 K": 28, "900 K": 35}, "doping_at_that_power_factor_per_cm3": {"300 K": 3e+20, "600 K": 5e+20, "900 K": 6e+20}, "seebeck_coefficient_at_that_power_factor_microvolt_per_K": {"300 K": -169, "600 K": -174, "900 K": -183}, "gap_of_these_bands_eV": 4.69}, "structure": {"cell": {"a": 5.112, "c": 22.973}, "sites": [["Ca", "3a", 0, 0, 0], ["Al", "6c", 0, 0, 0.4262], ["As", "6c", 0, 0, 0.2293], ["O", "3b", 0, 0, 0.5], ["O", "18f", 0.0134, 0.3859, 0.9352]], "relaxed_in": "r²SCAN", "starting_structure": "a calculated one from the Open Quantum Materials Database"}, "ground_state": {"method": "r²SCAN", "program": "dft", "energy_above_hull_meV_per_atom": 18, "magnetic_order": "none"}, "notes_on_the_results": {"notes": ["The bands have a gap of 4.69 eV, against a gap of 4.69 eV without spin–orbit coupling.", "Within 0.3 eV of their bottom, the conduction bands have minima at a point near k = (0.33, 0.35, 0.27) (2 valleys, in one spin–orbit branch) and at a point near k = (0.35, 0.35, 0) (2 valleys, in one spin–orbit branch, 0.01 eV higher). Here k is in the reciprocal axes of the conventional cell. Valleys with a barrier of under 15 meV between them count as one. Where the coupling parts the spins, a valley that is named for a point may lie beside it.", "The values without an axis are for grains of all orientations side by side. It can conduct under 5% as well along c as it does at best, so the coefficient there is of little use."]}, "run_times": {"this_property": ["r²SCAN+SOC single point with band energies, 2 runs (12 atoms, 49 k-points): 15 s (bands at 35 k-points) and 42 s (bands at 136 k-points) on 16 vCPUs (Intel Xeon).", "BoltzTraP2, band interpolation and Boltzmann transport (12 atoms, 14 bands, 131 irreducible k-points): 6 s on 4 vCPUs (AMD EPYC).", "BoltzTraP2, band interpolation and search for valleys (12 atoms, 14 bands, 131 irreducible k-points): 3 s on 4 vCPUs (AMD EPYC).", "Together these used 16 vCPU-minutes."]}}